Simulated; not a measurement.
{"step": "Al(CH3)Cl2* → AlCl2* + CH3*", "face": "Rh(100)", "about": "Part of a network of reactions for the thermal atomic layer deposition of Rh on itself. The slab was cut from the crystal at rev-vdW-DF2's lattice (a = 3.811 Å), and is 7.6 Å thick, with its lowest 60% of atoms held. In rev-vdW-DF2 its surface energy is 14% above that of the lowest face that was tried, (111). In rev-vdW-DF2's tests of this slab with Cl, CO and an adatom, a finer k-mesh than the energies' moved an energy of adsorption by up to 0.01 eV (0.6%), a wider cell (where the site was the same) by 0.007 eV (0.4%), and more held layers by 0.02 eV (1.1%), where the percentages are of those energies' mean size.", "method": "Plane-wave PAW DFT in our DFT code. rev-vdW-DF2 made the structures and vibrations, from starts that learned potentials proposed, and r²SCAN+rVV10, optB88-vdW and RPBE are single points on those structures. optB88-vdW is close kin to rev-vdW-DF2, so their agreement shows little, and RPBE has no dispersion, so it binds large fragments too weakly. A star marks what is adsorbed. Each fragment is alone in its cell on a clean face, where a film that grows is crowded and rough. Energies are electronic, with no zero-point energy unless they say so. The slab is Rh80, with its lowest 48 atoms held, in a cell of 1.16 nm² by 25 Å, with a dipole correction. Its k-mesh is 2×2 shifted for structures and 3×3 for energies, which are extrapolated from a Gaussian smearing of 0.2 eV. Each energy had a search for lower electronic states. rev-vdW-DF2's also tested for a magnet, and the other methods have spin only where it found one. Wavenumbers are with the slab held still, so by the reduced mass the stretch of a bond to one of its atoms is too low, by up to about half where that atom is much the lighter. Reactants and products are each at their lowest found, and apart, from runs that aren't among those timed here. Free molecules and solids were relaxed in rev-vdW-DF2 too, in cells and meshes of their own, and each method has one cutoff for them and the slab. Atoms count as bonded within 1.22 times the sum of their covalent radii plus 0.1 Å, and hollows of different stacking aren't told apart.", "search": "The learned potential PET-MAD began 18 scans and 40 guesses with the bonds half made, and refined the lowest, which it also tried at 24 other places. Another learned potential climbed from 32 copies of the lowest tops. DFT tried 2 of the lowest paths, and a lower one may exist. Moves between sites and conformers are taken to be faster than the step. One calculator jumped between all these structures, which is the likely cause of any warning on its trajectory's energy.", "known_errors": ["Against 15 barriers of small molecules on Ru, Rh, Ir and NiAl, derived from measurements (three are those of functionals that match molecular beams, one of them RPBE), the mean absolute error was 0.41 eV (46% of the mean size) in rev-vdW-DF2, 0.50 (55%) in r²SCAN+rVV10, 0.35 (39%) in optB88-vdW and 0.16 (18%) in RPBE. On average rev-vdW-DF2 put the 7 from the gas 0.56 eV (77%) too low, the 5 splittings on the surface 0.29 eV (31%) too low and the 3 recombinations 0.28 eV (22%) too high. In rev-vdW-DF2, 29 differences between them of over 0.2 eV (0.87 on average) were 58% off, and 86% had the right sign. So rev-vdW-DF2 missed our pass mark (0.2 eV and 25%, with differences under 50% off and 85% right in sign). RPBE met it. Trends between faces are barely tested. No measured case had a halogen, a precursor or a large ligand, or was on Mo or a silicide.", "In all 26 whole reactions that were checked against tabulated enthalpies (of metal halides, carbonyls and RuO₄), all four methods put the way from the gaseous precursor to the film too far uphill, by a mean 1.6 to 1.9 eV a molecule (47% to 57% of the mean size). Their spread doesn't show this error, and how it's shared among the steps is unknown.", "A random 162 steps were searched again on PET-MAD alone, about three times as hard and from another seed. In rev-vdW-DF2 its top was over 0.1 eV lower (about 14% of a typical barrier) in 24, and that much higher in 11. Only 10 of the lower ones were converged saddles that lead to the products, and those were at most 0.5 eV lower.", "As a test of the program alone, VASP made r²SCAN+rVV10 single points on the same structures for 1099 steps of smaller fragments without spin. Its barriers differed from our DFT code's by a mean 0.004 eV (0.6% of their mean size), and by at most 0.03."], "outcome": "The top is a saddle that was converged on DFT's forces, with a negative curvature along its mode. DFT relaxations from its two sides gave the structures before and after it. Those could stop at 0.05 eV/Å, so either may be a shelf and no true minimum. The saddle's mode hardly changes the reacting Al–C distance, so it's mainly another motion, such as a turn, a slide or an approach to the slab.", "top_above_the_reactants_eV": {"rev-vdW-DF2": 0.06, "r²SCAN+rVV10": 0.01, "optB88-vdW": 0.1, "RPBE": 0.12, "range": "0.11 eV, of values near zero (0.09 eV without RPBE)"}, "top_above_the_free_molecule_eV": {"rev-vdW-DF2": -2.27, "r²SCAN+rVV10": -2.73, "optB88-vdW": -2.23, "RPBE": -0.97, "range": "1.76 eV, 86% of their mean size (0.50 eV without RPBE)", "signs": "agree"}, "reaction_energy_eV": {"rev-vdW-DF2": -0.18, "r²SCAN+rVV10": -0.23, "optB88-vdW": -0.11, "RPBE": -0.19, "range": "0.12 eV, 68% of their mean size (0.12 eV without RPBE)", "signs": "agree"}, "rates": {"about": "By transition-state theory, at kT/h over the highest in free energy of the top and the two sides, with no tunnelling, diffusion or count of equivalent paths. Where two fragments meet, a constant is per site, and is to be multiplied by both coverages. The adsorbate's atoms vibrate harmonically on a rigid slab, with imaginary modes and those under 50 cm⁻¹ raised to that, which understates the entropy of what is loosely bound.", "°C": [200, 300, 400], "forward": {"rev-vdW-DF2_zero_point_change_to_the_top_eV": -0.01, "rev-vdW-DF2_prefactor_over_the_top_at_300_°C_per_s": "1.2e+12", "log10_rate_constant_per_s": {"rev-vdW-DF2": [11.6, 11.6, 11.7], "r²SCAN+rVV10": [12.1, 12.1, 12.1], "optB88-vdW": [11.1, 11.3, 11.4], "RPBE": [11.0, 11.2, 11.3], "range": [1.1, 0.9, 0.8], "range_without_RPBE": [1.0, 0.8, 0.7]}}, "backward": {"rev-vdW-DF2_zero_point_change_to_the_top_eV": 0.03, "rev-vdW-DF2_prefactor_over_the_top_at_300_°C_per_s": "1.4e+12", "log10_rate_constant_per_s": {"rev-vdW-DF2": [9.2, 9.7, 10.0], "r²SCAN+rVV10": [9.3, 9.8, 10.1], "optB88-vdW": [9.5, 10.0, 10.3], "RPBE": [8.6, 9.2, 9.6], "range": [0.9, 0.8, 0.7], "range_without_RPBE": [0.3, 0.3, 0.3]}}, "from_the_gas": {"about": "Of an ideal gas that is trapped at every collision, and then either leaves or takes this step, on 15 sites a nm².", "collisions_per_site_and_s_at_10_Pa": [7600.0, 6900.0, 6400.0], "log10_chance_per_collision": {"rev-vdW-DF2": [0.0, 0.0, 0.0], "r²SCAN+rVV10": [0.0, 0.0, 0.0], "optB88-vdW": [0.0, 0.0, 0.0], "RPBE": [0.0, 0.0, 0.0], "range": [0.0, 0.0, 0.0], "range_without_RPBE": [0.0, 0.0, 0.0]}}}, "in_rev-vdW-DF2": {"apart": {"Al(CH3)Cl2*": "Al to 3 Rh; Cl to 2 Rh; Cl to 1 Rh", "AlCl2*": "Al to 4 Rh; Cl to 1 Rh", "CH3*": "C to 2 Rh; H to 1 Rh"}, "along_the_path": {"before": {"eV_against_the_top_on_the_structures_mesh": -0.02, "parting_Al1–C2_Å": 2.31, "bonded": "Al to 4 Rh; C to 1 Rh; Cl to 1 Rh (×2)"}, "top": {"eV_against_the_top_on_the_structures_mesh": 0.0, "parting_Al1–C2_Å": 2.34, "bonded": "Al to 4 Rh; C to 1 Rh; Cl to 1 Rh"}, "after": {"eV_against_the_top_on_the_structures_mesh": -0.21, "parting_Al1–C2_Å": 3.14, "bonded": "Al to 4 Rh; C to 2 Rh; H to 1 Rh; Cl to 1 Rh"}}, "at_the_top": {"bonds_to_the_slab_Å": {"Al1–Rh(s)": [2.46, 2.57, 2.58, 2.68], "C2–Rh(s)": [2.15], "Cl7–Rh(s)": [2.5]}, "own_bonds_Å": {"Al1–C2": 2.34, "C2–H3": 1.11, "C2–H4": 1.1, "C2–H5": 1.1, "Al1–Cl6": 2.17, "Al1–Cl7": 2.25}, "bader_charge_e": 0.48, "bader_charges_e": {"Al1": 2.17, "C2": -0.34, "H3": -0.04, "H4": 0.04, "H5": 0.03, "Cl6": -0.73, "Cl7": -0.66}, "work_function_eV": {"clean": 5.37, "with_it": 5.32}, "d_band_centre_of_the_bonded_atoms_when_clean_eV": -1.69, "largest_move_of_a_slab_atom_Å": 0.16, "wavenumbers_cm-1": "35i 46 62 86 90 137 160 182 198 228 372 421 468 652 713 1221 1339 1401 2822 2928 2998", "structure_Å": "Al1 0.00 0.00 1.75; C2 -1.60 -1.63 2.26; H3 -1.02 -1.21 3.11; H4 -2.64 -1.35 2.46; H5 -1.46 -2.72 2.37; Cl6 -0.77 1.63 2.96; Cl7 1.76 -1.13 2.59; Rh(s) -1.31 -1.32 0.15; Rh(s) -1.29 1.44 0.06; Rh(s) 1.49 -1.32 0.11; Rh(s) 1.44 1.42 0.00"}}, "notes": ["No barrier was sought between the gas and its adsorbed state."], "run_times": ["a search for a fragment's poses with the learned potential PET-MAD (87 atoms): 594 s on 16 vCPUs (Intel Xeon).", "a search for a step's saddles with the learned potential PET-MAD (87 atoms): 1,466 s on 16 vCPUs (Intel Xeon).", "rev-vdW-DF2 search for a saddle and its ends in our DFT code, with the learned potential PET-MAD choosing the steps, 2 runs (87 atoms): 462 to 3,774 s each on 16 vCPUs (AMD EPYC, Intel Xeon).", "rev-vdW-DF2 relaxation of a slab in our DFT code (80 atoms): 67 s on 16 vCPUs (Intel Xeon).", "rev-vdW-DF2 single point on a slab in our DFT code, with a search for lower electronic states, 3 runs (80 to 87 atoms): 36 to 509 s each on 16 vCPUs (AMD EPYC).", "r²SCAN+rVV10 single point on a slab in our DFT code, with a search for lower electronic states, 2 runs (80 to 87 atoms): 157 to 581 s each on 16 vCPUs (AMD EPYC, Intel Xeon).", "optB88-vdW single point on a slab in our DFT code, with a search for lower electronic states, 2 runs (80 to 87 atoms): 129 to 157 s each on 16 vCPUs (Intel Xeon).", "RPBE single point on a slab in our DFT code, with a search for lower electronic states, 2 runs (80 to 87 atoms): 54 to 153 s each on 16 vCPUs (AMD EPYC, Intel Xeon).", "searches for saddles and their ends with a learned potential, and not DFT (87 atoms): 15 s on one shared H100.", "rev-vdW-DF2 force constants of an adsorbate by finite differences in our DFT code, 2 runs (87 atoms): 480 to 616 s each on 16 vCPUs (AMD EPYC, Intel Xeon)."]}